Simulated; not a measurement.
{"formula": "Al11O15N", "space_group": "P1", "property": "point defect", "of": {"defect": "Mg on Al's site", "site": ["Al", "1a", 0.5343, 0.002, 0.4844]}, "method": {"name": "r²SCAN supercell at one k-point, searched from several starting structures in PBEsol, corrected for its size, and set against HSE06's band edges", "program": "VASP 6.6.1, with our DFT code for the band edges and the permittivity, and pydefect 0.10.1 for the correction", "known_error": "Twenty-four acceptors' levels were 0.26 eV from measured ones on average, and mostly too deep; formation energies were 0.5 eV off for Schottky and Frenkel pairs, nearly all in halides, and a like calculation of neutral oxygen vacancies was 0.8 eV off."}, "notes": ["But for a few atoms, the crystal's cell is nearly 2 copies of a smaller one. The smaller cell's bands and phonon branches are folded into this one's zone, so a gap may be direct, or a state or mode lie at Γ, only by that folding.", "The remaining notes are on the crystal's structure and ground state.", "The gap in r²SCAN is typically 20 to 30% too narrow, by our tests."], "caution": "Some of these results are doubtful; see the notes after them.", "structure": {"cell": {"a": 5.58, "b": 5.642, "c": 7.872, "alpha": 89.85, "beta": 88.84, "gamma": 89.77}, "sites": [["Al", "1a", 0, 0, 0], ["Al", "1a", 0.0009, 0.4875, 0.0002], ["Al", "1a", 0.0145, 0.2455, 0.6168], ["Al", "1a", 0.0311, 0.7396, 0.3555], ["Al", "1a", 0.2668, 0.2421, 0.2382], ["Al", "1a", 0.2721, 0.7498, 0.7372], ["Al", "1a", 0.5007, 0.745, 0.1191], ["Al", "1a", 0.5196, 0.236, 0.8568], ["Al", "1a", 0.5343, 0.002, 0.4844], ["Al", "1a", 0.5328, 0.4884, 0.4743], ["Al", "1a", 0.7596, 0.7499, 0.738], ["O", "1a", 0.0163, 0.9745, 0.7453], ["O", "1a", 0.0171, 0.5157, 0.7461], ["O", "1a", 0.035, 0.4869, 0.2278], ["O", "1a", 0.0365, 0.9951, 0.2283], ["O", "1a", 0.242, 0.7405, 0.978], ["O", "1a", 0.2484, 0.2436, 0.9927], ["O", "1a", 0.2812, 0.2465, 0.4818], ["O", "1a", 0.283, 0.7342, 0.4968], ["O", "1a", 0.497, 0.4889, 0.245], ["O", "1a", 0.4975, 0.9958, 0.2508], ["O", "1a", 0.5161, 0.5079, 0.7297], ["O", "1a", 0.7531, 0.2488, 0.4987], ["O", "1a", 0.7619, 0.7383, 0.4896], ["O", "1a", 0.7754, 0.7425, 0.9853], ["O", "1a", 0.7877, 0.2458, 0.972], ["N", "1a", 0.5149, 0.9737, 0.727]], "relaxed_in": "r²SCAN", "starting_structure": "a calculated one from the Materials Project"}, "values": {"host_band_gap_eV": 5.96, "stable_charges": [0, -1], "transition_levels": [{"charges": "0/-1", "above_valence_band_eV": 1.81, "below_conduction_band_eV": 4.14}], "formation_energy_with_fermi_level_at_valence_band_top_eV": {"0": 2.48, "-1": 4.3}, "formation_energy_with_fermi_level_in_mid_gap_eV": 1.32, "growth_for_these_energies": {"favours_the_defect": "most", "chemical_potentials_from_elements_at_0_K_eV": {"Mg": -2.21, "Al": -2.23}, "in_equilibrium_with": ["the phases into which the crystal would decompose, in its place", "N₂ gas at 1000 K and 1 bar", "solid AlN from the Materials Project", "solid Al₂O₃ from the Materials Project", "solid MgAl₂O₄ from the Materials Project"]}, "unpaired_electrons": {"0": 1, "-1": 0}, "capture_of_a_carrier": {"charge_before": 0, "captures": "electron", "zero_phonon_line_eV": 4.14, "relaxation_energy_eV": 1.42, "mean_phonon_energy_meV": 81, "huang_rhys_factor": 17.6, "classical_barrier_to_nonradiative_capture_eV": 1.3, "emission_peak_if_radiative_eV": 2.72, "emission_width_at_300_K_eV": 0.83}}, "ground_state": {"method": "r²SCAN", "program": "our DFT code", "energy_above_hull_meV_per_atom": 53, "magnetic_order": "none"}, "notes_on_the_results": {"notes": ["Charges from +1 to −1 were calculated, in a supercell of 108 atoms whose images lie 11.1 Å apart. There, at one mean-value k-point, away from Γ, VASP relaxed ten defect structures with PBEsol, and then, with r²SCAN, the best at each charge that the defect held. A relaxation stops, often at its first step in the second functional, once it is predicted to gain under 4 meV more in the first or 8 meV in the second, and that gain is counted. One that runs out of steps may have up to 50 meV left. The size correction (after Kumagai and Oba) uses a static permittivity of 8.5 to 9.1 by axis. Of three sites it is on the one that is lowest at a charge of −1, by 0.20 and 0.28 eV in PBEsol. Its other charges were started only there, and on another site its levels may differ. Of the eleven sites that Al has, only three were calculated.", "Aligned by the mean electrostatic potential, HSE06's valence-band top lies 0.82 eV below r²SCAN's, and its conduction-band bottom 0.07 eV above r²SCAN's, whose gap is 5.06 eV with the supercell's settings. Unless it is said below, a deep level stays put while those edges move, so its depth changes by that edge's shift.", "At a charge of −1, it has 5 O at 1.97 to 2.16 Å and 1 N at 2.07 Å, where Al had 5 O at 1.86 to 2.07 Å and 1 N at 1.92 Å. At a charge of 0, with one unpaired electron and 70% of the atoms' spin on one N, it has 5 O at 1.91 to 2.10 Å and 1 N at 2.25 Å, where Al had 5 O at 1.86 to 2.07 Å and 1 N at 1.92 Å.", "These energies put the crystal 53 meV per atom above its competing phases of other formulas, so it is taken as level with them, which narrows the chemical potentials' range or fixes them.", "At a charge of 0 the defect can capture an electron from the conduction-band bottom, which frees 4.14 eV. The atoms then move, by 1.5 amu^½ Å in mass-weighted distance, and give 1.42 eV to phonons, so the emission peaks at 2.72 eV. Of that relaxation, 0.40 eV is the correction for the cell's size, mostly for the ions' polarisation beyond it. The motion and its forces are only those within the cell. By the forces that set off that motion, the phonons' mean energy is 81 meV, and so the Huang–Rhys factor is 18. That makes the band 0.80 eV wide at half its height in the cold, and 0.83 eV at 300 K. The two states' parabolas cross 1.3 eV up, which is the classical barrier to capture without light. Any error in HSE06's gap passes into these energies. Stiff modes rule the phonons' mean energy, so the Huang–Rhys factor is a lower bound. In our tests in GaN, this method's emission peaks were 0.15 to 0.9 eV too low.", "With the Fermi level at the valence-band top, the formation energy is 4.06 eV at a charge of +1. By these runs that charge is never stable, and in a larger cell the defect may not keep it.", "N₂ and O₂ are taken as no richer than at 1000 K and 1 bar, and all else is at 0 K. With the Fermi level less than 1.66 eV below the conduction-band bottom its energy is below zero, so it would form until it had pushed the Fermi level back. No growth is in equilibrium with so unstable a crystal. Its own atoms' chemical potentials are on average 0.05 eV higher than those that are used, and one element's may be many times that, which would shift the formation energies, but not the levels.", "Only the nearest neighbours are listed, so longer bonds may be left out. HSE06 often makes so wide a gap too narrow, by a few tenths of an eV or, in the widest, by over 2 eV, so levels may lie further from one edge or both than is given, and one just inside the true gap may be missed. The edges' error also passes into the formation energies of charged states, and of those with a shallow or localised carrier."]}, "run_times": {"this_property": ["Our DFT code, r²SCAN single point (27 atoms, 36 k-points): 31 s on 4 vCPUs (Intel Xeon Platinum 8375C).", "Our DFT code, HSE06 single point with band energies (27 atoms, 24 k-points, bands at 1 k-point): 1.7 min on 16 vCPUs (AMD EPYC).", "Our DFT code, r²SCAN single point with band energies (27 atoms, 72 k-points, bands at 4 k-points): 13 s on 16 vCPUs (AMD EPYC).", "Our DFT code, r²SCAN DFPT Γ-point phonons, permittivity and Born charges with their ground state (27 atoms, 36 k-points, further k-points of its own for the field's response): 62 s on 16 vCPUs (AMD EPYC).", "pydefect, finite-size charge corrections, 12 runs: 2 to 3 s each on 4 vCPUs (AMD EPYC), summing to 25 s.", "Its runs, timed or not, include those on the perfect crystal, and any on an element, but not those behind its hull of competing phases."]}}